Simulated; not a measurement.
{"formula": "RbK2Mg2F7", "space_group": "I4/mmm", "property": "refractive index and optical absorption", "method": {"name": "r²SCAN by independent particles, moved to HSE06's gap, without excitons, local fields, phonons or spin–orbit coupling", "program": "dft", "known_error": "In our tests on 54 crystals with direct gaps over 1.2 eV, it missed the refractive index measured below the gap by 3% on average, while Abbe numbers were about a quarter too high, and absorption near the edge was often only half the measured."}, "notes": ["The onsets rest on HSE06's gap, which is too narrow in such halides, and leave out excitons, which lower a real edge and so take back part of that error. In our tests on five, that gap lay from 1.5 eV under the measured edge of absorption to 0.3 above it.", "The remaining notes are on the crystal's structure and ground state.", "The gap of a halide in r²SCAN is typically 25 to 35% too narrow, by our tests."], "values": {"refractive_index_at_long_wavelengths": 1.42, "electronic_permittivity": 2.01, "refractive_index_at_589_nm": 1.42, "birefringence_at_long_wavelengths": 0.0, "birefringence_at_589_nm": 0.0, "abbe_number": 120, "onset_of_direct_absorption_at_1_per_μm_eV": 9.15, "onset_above_band_gap_eV": 0.16, "onset_of_direct_absorption_at_10_per_μm_eV": 9.72, "direct_absorption_at_589_nm_per_μm": 0, "efficiency_of_an_ideal_solar_cell_0.5_μm_thick_by_direct_absorption_percent": 0.0}, "structure": {"cell": {"a": 4.008, "c": 21.231}, "sites": [["Rb", "2a", 0, 0, 0], ["K", "4e", 0, 0, 0.1866], ["Mg", "4e", 0, 0, 0.4033], ["F", "2b", 0, 0, 0.5], ["F", "4e", 0, 0, 0.3099], ["F", "8g", 0, 0.5, 0.0969]], "relaxed_in": "r²SCAN", "starting_structure": "a calculated one, made by putting other elements into a structure from the Materials Project or the Crystallography Open Database and relaxing it with the learned potential PET-OMat"}, "ground_state": {"method": "r²SCAN", "program": "dft", "energy_above_hull_meV_per_atom": 8, "magnetic_order": "none"}, "notes_on_the_results": {"notes": ["Every transition is moved up by 1.32 eV, which makes the least direct gap 9.14 eV, as in HSE06. The band gap in HSE06 is 8.99 eV, and without phonons nothing is absorbed between the two.", "The transition across r²SCAN's least direct gap, at Γ, is allowed: its Kane energy 2|p|²/m is 3.66 eV, as a mean over polarisations (5.5 across c and 0.00 along c). That is summed over the 2 transitions within about 0.03 eV of the lowest. Another strong transition lies only 0.10 eV higher, and isn't counted.", "Some polarisation reaches 1 per μm at 9.14 eV, and at 9.22 eV all of them do, a spread of 0.08 eV. By axis, it is first reached at 9.14 eV across c and 9.22 eV along c.", "Up to 16 eV, the mean ε₂, smoothed by 0.1 eV, has peaks of 0.90 at 11.7 eV and 2.1 at 13.3 eV."]}, "run_times": {"this_property": ["HSE06 single point with band energies (12 atoms, 49 k-points, bands at 4 k-points): 17 s on 16 vCPUs (Intel Xeon).", "r²SCAN single point with independent-particle optics (12 atoms, 100 k-points, 50-point k-mesh for the optics, 93 bands, k·p interpolation between the k-points): 44 s on 4 vCPUs (Intel Xeon).", "r²SCAN single point with independent-particle optics (12 atoms, 100 k-points, 1 k-point for the optics, 30 empty bands): 7 s on 4 vCPUs (AMD EPYC).", "Together these used 7.9 vCPU-minutes."]}}